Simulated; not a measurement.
{"formula": "Rh8Ir", "space_group": "I4/mmm", "property": "optical response and colour of a metal", "method": {"name": "r²SCAN", "program": "dft", "known_error": "In our tests on 21 metals, its reflectance near 633 nm missed the measured one by 4 percentage points in the median, but by 19 to 28 in copper, TiN and AuAl₂, and in an earlier test by 38 in VN."}, "notes": ["The spectrum is that of independent particles, without local fields or spin–orbit coupling. The free electrons' damping isn't calculated, but taken as 0.1 eV. The transitions between bands are smeared by 0.1 eV, and their lifetimes, which would smooth peaks and dips, are left out.", "A reflectance is a flat surface's at normal incidence, and the colour is that of its mirror reflection in daylight. They and ε are means over polarisations. The film is free-standing and has that mean ε, and the sunlight is AM1.5G. The sphere is far smaller than the wavelength, and a value for a range is a mean over photon energy. The dip is the lowest clear local minimum from 390 to 750 nm, and its place is only rough.", "The lowest plasmon is taken as the first energy at which ε₁ rises through zero with an ε₂ under 2, or under 5 if that zero is sharp. The strongest peak of energy loss can lie far higher. Over 8 eV ε₁ often grazes zero, so the plasmon can be many eV wide, and another zero could have counted. Its energy hasn't been tested against measurement."], "structure": {"cell": {"a": 8.07, "c": 3.806}, "sites": [["Rh", "8h", 0.3347, 0.3347, 0], ["Rh", "8i", 0.3327, 0, 0], ["Ir", "2a", 0, 0, 0]], "relaxed_in": "r²SCAN", "starting_structure": "a calculated one from the Open Quantum Materials Database"}, "values": {"unscreened_plasma_energy_of_free_electrons_eV": 8.23, "polarisation_of_plasmon_and_onset": "none, as they are those of the mean ε", "lowest_plasmon_eV": 9.08, "interband_onset_eV": null, "reflectance_percent": {"450 nm": 77, "550 nm": 83, "633 nm": 83, "650 nm": 82}, "permittivity_at_633_nm": {"ε1": -40, "ε2": 35}, "dip_in_reflectance": {"wavelength_nm": 400, "reflectance_percent": 74}, "interband_ε2": {"0.5 eV": 122, "0.75 eV": 71, "1 eV": 59, "1.25 eV": 53, "1.5 eV": 49, "2 eV": 32, "3 eV": 16, "5 eV": 4.0}, "plasmonic_quality_−ε1/ε2_at_633_nm": 1.1, "colour_CIELAB": {"L*": 93, "a*": -1, "b*": 4, "C*": 4}, "sunlight_absorbed_by_an_opaque_piece_percent": 16, "daylight_through_a_10_nm_film_percent": 10, "width_of_hyperbolic_range_eV": 0.0, "absorption_of_a_small_sphere_in_water_um2_per_um3": {"400 to 700 nm": 6.3, "700 to 1350 nm": 1.4}, "mean_interband_ε2_from_800_to_2500_nm": 65}, "ground_state": {"method": "r²SCAN", "program": "dft", "energy_above_hull_meV_per_atom": 0, "magnetic_order": "none"}, "notes_on_the_results": {"notes": ["With the transitions between bands, the lowest plasmon lies at 9.08 eV, where the mean ε₁ rises through zero and ε₂, with the free electrons' part, is 1.4.", "The mean ε₂ of the transitions between bands is already over 1 at 0.3 eV, the lowest energy that is looked at, so no onset is given. A clear window, in which it stays under 1 just above the plasmon, is looked for only where the plasmon lies under 5 eV.", "The absorption of a small sphere of it in water has no strong, clear peak between 0.5 and 5 eV, but rises to 80 μm² per μm³ by 5 eV. The sphere's plasmon needs ε₁ near −3.5 and a small ε₂."]}, "run_times": {"this_property": ["r²SCAN single point with independent-particle optics (9 atoms, 648 k-points, 166 bands, k·p interpolation between the k-points): 4.3 min on 4 vCPUs (AMD EPYC)."]}}